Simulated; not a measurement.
{"material": "amorphous SiO₂/largely crystalline HfO₂ with an oxide layer of 75% Li and 25% Al", "family": "dipole layers between amorphous silica and largely crystalline hafnia", "design": {"dopant": "Al", "codopant": "Li", "share": 75}, "added_cations_1e14_per_cm2": {"Al": 1.81, "Li": 5.44}, "method": "Learned potentials made this structure. NEP89 quenched the two films, and PET-MAD relaxed them, and then, with every mass set to 25 u, melted the middle of the stack at 5000 K, held it at 3200 K for 4.5 ps, cooled it to 1400 K in 9 ps and then to 100 K, and relaxed it. r²SCAN at 500 eV (PAW, Γ point, dipole correction) then relaxed it for up to 12 steps, towards 0.12 eV/Å. Atoms tagged 0 stayed where the potentials put them, and those tagged 2 moved as one body. The undoped stacks' and crystalline oxides' values were calculated beforehand in the DFT code, with the same PAW files. A threshold shift is the vacuum step of a blank, which is the same stack with a layer of HfO₂, less this stack's.", "check_against_measurements": "This method missed its check: for six elements, differences between mean shifts were 0.32 V off, where 0.25 was allowed and predicting no change gives 0.44. That supports a large change's direction, and not its size. The other quantities are unchecked. Measured with Al alone, in other stacks: +40 mV for each 10¹⁴/cm² (Suarez-Segovia et al., IEEE Electron Device Letters), and +0.12 V for 0.56 nm of its oxide (Zheng et al., IEEE Transactions on Electron Devices, 2022). No measured shift was compared for Li.", "limits": "There is no silicon channel, gate metal or fixed charge, and the layer was put at the interface by hand. The potentials have no explicit long-range electrostatics. PET-MAD's energies favour large dipoles more than r²SCAN's do, so it probably exaggerates differences between layers. The slab's free faces can set its gap. The melt's height is fixed by an assumed volume for each oxide, which the added thickness mostly repeats.", "note": "This is one small glass. Its step scatters from glass to glass by 0.6 to 1.2 V, depending on the layer, so only the mean of many is a prediction. A state's shares are as the DFT code divides it among the atoms, and another division would give other shares.", "zero_of_the_shifts": "The blank only adds HfO₂ to HfO₂, which should shift nothing, yet its vacuum step lies 0.26 ± 0.05 V from that of the stack with no layer, for an unknown cause. So the zero of these shifts is unsure by about that much, and those from the blank were mostly more negative than the measured ones.", "threshold_shift_of_all_cells_V": {"mean": -0.633, "standard_error": 0.081, "cells": 126, "mean_from_the_stack_with_no_layer": -0.372}, "r2SCAN": {"vacuum_step_hafnia_less_silica_eV": -1.788, "slab_gap_eV": 3.707, "highest_filled_state_shares": {"Si": 0.03, "O": 0.93, "Hf": 0.01, "Al": 0.0, "Li": 0.03}, "lowest_empty_state_shares": {"Si": 0.0, "O": 0.39, "Hf": 0.61, "Al": 0.0, "Li": 0.0}, "threshold_shift_V": -0.294, "largest_force_left_eV_per_angstrom": 0.116, "dopants": {"Al": {"effective_coordination_number": 4.18, "oxygen_bond_angstrom": 1.811, "share_of_its_oxygens_on_Si": 0.22, "share_of_its_oxygens_on_Hf": 0.78}, "Li": {"effective_coordination_number": 3.22, "oxygen_bond_angstrom": 2.007, "share_of_its_oxygens_on_Si": 0.85, "share_of_its_oxygens_on_Hf": 0.4}}, "Si_O_Si_bridges": 42, "oxygens_on_one_Si": 12, "O_O_bonds": 0}, "structure_from_the_learned_potentials": {"cell_angstrom": [10.5, 10.5, 27.0], "elements": "Si Si Si O O Si O Si O O O O O Si O Si O Si O O O Si O O Si O O O O O Si Si Si O Si Si O Si O O O O Si O Si O O O O O Si Si O O O Si Si O O O Si O O Si O O O O O O O O Hf O O O Hf O O O O O O O O O O O Hf Hf O O O O Hf O Hf Hf Hf Hf Hf O O O O Hf O Hf O Hf Hf O O O O Hf O O Hf O Hf Hf Hf O O Hf Hf O Hf Hf O O O O Hf O O O O O O O O O Al Li Li Li Li O O Li Li O O O Al O", "tags": "10000010011110101010001000001111110011000001101000111111111011110110100012221221221222211111122111212121121212221121112221122111221221211122122111111111111111", "positions_angstrom": [[3.737, 8.032, 11.232], [4.351, 6.326, 8.621], [2.448, 8.462, 7.772], [2.838, 4.144, 5.932], [7.627, 9.33, 5.074], [5.653, 1.527, 7.521], [5.152, 0.739, 8.846], [7.677, 0.293, 5.768], [6.146, 0.677, 6.202], [10.347, 3.303, 13.046], [0.642, 5.753, 13.227], [3.861, 6.82, 10.122], [4.941, 7.79, 12.314], [7.079, 5.138, 5.874], [8.982, 10.034, 11.828], [1.261, 4.443, 6.182], [2.398, 4.558, 10.263], [0.442, 7.311, 6.122], [3.928, 9.56, 10.65], [1.574, 8.473, 6.388], [0.241, 3.421, 5.38], [9.214, 2.897, 5.697], [8.748, 5.288, 12.074], [8.537, 1.519, 5.038], [8.112, 7.9, 5.704], [5.745, 7.101, 8.462], [7.882, 7.853, 7.325], [10.353, 6.924, 7.573], [0.49, 2.926, 9.807], [5.164, 1.217, 14.296], [0.111, 7.414, 9.106], [9.626, 10.161, 10.33], [7.656, 6.266, 11.356], [0.312, 5.953, 9.868], [7.291, 6.694, 8.314], [4.309, 4.074, 6.61], [0.594, 0.313, 10.55], [8.008, 9.129, 12.795], [3.362, 9.729, 8.12], [4.557, 2.524, 6.923], [8.149, 4.062, 5.313], [8.451, 0.153, 7.186], [8.473, 1.536, 8.055], [9.657, 8.625, 9.718], [3.784, 0.095, 9.4], [7.405, 5.312, 7.466], [1.509, 8.248, 9.081], [3.285, 7.091, 7.686], [7.002, 2.208, 8.124], [9.685, 7.836, 5.27], [1.125, 2.289, 13.356], [9.806, 4.862, 13.278], [7.978, 6.434, 9.752], [6.104, 5.932, 14.043], [8.889, 4.796, 14.612], [1.398, 1.718, 10.435], [6.697, 1.163, 13.789], [8.877, 0.857, 9.496], [4.843, 6.476, 16.609], [4.376, 4.826, 8.045], [5.185, 6.188, 12.782], [6.154, 5.639, 11.511], [3.677, 5.559, 12.931], [1.074, 4.45, 9.42], [0.984, 4.418, 7.801], [2.765, 1.328, 9.652], [2.734, 0.057, 14.298], [9.368, 2.627, 7.295], [2.993, 10.431, 16.908], [7.318, 6.586, 5.14], [1.026, 5.926, 5.544], [5.529, 4.662, 5.685], [1.342, 9.863, 17.867], [3.871, 6.509, 20.14], [6.358, 1.262, 21.899], [3.871, 10.008, 20.142], [6.289, 2.999, 17.752], [6.4, 6.509, 19.942], [1.153, 6.505, 19.963], [5.173, 4.688, 18.334], [6.357, 4.76, 21.896], [3.559, 1.255, 21.96], [5.292, 1.252, 18.309], [8.798, 8.256, 21.962], [1.113, 4.755, 21.919], [6.358, 8.265, 21.892], [9.127, 3.002, 20.148], [7.912, 1.123, 14.939], [6.569, 10.179, 17.794], [3.549, 1.474, 15.437], [7.656, 7.333, 16.574], [10.353, 4.802, 18.316], [7.744, 1.6, 17.696], [6.4, 10.016, 19.938], [2.41, 6.506, 21.543], [10.009, 3.082, 16.444], [4.08, 8.494, 16.58], [1.166, 6.435, 17.722], [10.245, 1.254, 20.442], [9.401, 8.255, 16.038], [7.651, 10.007, 21.527], [5.557, 9.778, 16.173], [1.154, 10.007, 19.962], [2.468, 8.072, 17.796], [2.394, 4.848, 18.215], [2.409, 3.004, 21.542], [0.805, 8.292, 14.604], [10.242, 4.753, 20.445], [5.509, 8.32, 18.305], [7.651, 6.506, 21.529], [2.41, 10.006, 21.543], [9.127, 10.004, 20.146], [10.48, 8.265, 18.152], [2.636, 2.754, 16.861], [6.402, 3.005, 19.94], [1.019, 3.14, 17.886], [2.355, 7.808, 12.046], [0.276, 0.945, 13.763], [7.65, 3.003, 21.528], [3.558, 8.256, 21.959], [4.989, 4.758, 20.423], [9.19, 1.146, 16.406], [6.442, 6.391, 17.782], [1.155, 3.0, 19.96], [3.873, 3.007, 20.144], [2.181, 6.88, 13.967], [3.706, 4.681, 16.72], [3.666, 8.053, 14.737], [4.988, 8.26, 20.421], [4.99, 1.258, 20.422], [5.042, 3.175, 16.184], [1.114, 8.257, 21.92], [8.797, 4.753, 21.96], [0.236, 10.182, 16.109], [10.243, 8.256, 20.445], [10.116, 6.348, 16.367], [0.238, 1.212, 18.248], [2.29, 2.731, 14.361], [1.114, 1.258, 21.92], [8.8, 1.252, 21.961], [7.702, 7.764, 11.983], [9.128, 6.506, 20.15], [3.557, 4.758, 21.958], [8.424, 9.785, 17.071], [9.194, 4.761, 16.386], [6.762, 7.345, 14.905], [8.986, 1.86, 12.938], [7.079, 4.231, 13.686], [4.467, 9.638, 13.714], [2.265, 5.878, 15.866], [7.162, 2.392, 12.902], [1.885, 6.14, 11.156], [3.168, 3.954, 11.836], [1.902, 2.168, 11.917], [8.574, 8.657, 14.246], [6.743, 10.121, 13.096], [1.102, 10.028, 14.482], [7.604, 4.637, 17.267]]}, "structure_after_r2SCAN": {"cell_angstrom": [10.5, 10.5, 27.0], "elements": "Si Si Si O O Si O Si O O O O O Si O Si O Si O O O Si O O Si O O O O O Si Si Si O Si Si O Si O O O O Si O Si O O O O O Si Si O O O Si Si O O O Si O O Si O O O O O O O O Hf O O O Hf O O O O O O O O O O O Hf Hf O O O O Hf O Hf Hf Hf Hf Hf O O O O Hf O Hf O Hf Hf O O O O Hf O O Hf O Hf Hf Hf O O Hf Hf O Hf Hf O O O O Hf O O O O O O O O O Al Li Li Li Li O O Li Li O O O Al O", "tags": "10000010011110101010001000001111110011000001101000111111111011110110100012221221221222211111122111212121121212221121112221122111221221211122122111111111111111", "positions_angstrom": [[3.778, 8.088, 11.192], [4.351, 6.326, 8.621], [2.448, 8.462, 7.772], [2.838, 4.144, 5.932], [7.627, 9.33, 5.074], [5.653, 1.527, 7.521], [5.183, 0.718, 8.835], [7.677, 0.293, 5.768], [6.146, 0.677, 6.202], [10.438, 3.449, 12.956], [0.707, 5.896, 13.141], [3.88, 6.853, 10.117], [4.994, 7.883, 12.265], [7.079, 5.138, 5.874], [9.121, 10.09, 11.811], [1.261, 4.443, 6.182], [2.401, 4.622, 10.255], [0.442, 7.311, 6.122], [3.944, 9.622, 10.636], [1.574, 8.473, 6.388], [0.241, 3.421, 5.38], [9.214, 2.897, 5.697], [8.792, 5.388, 12.045], [8.537, 1.519, 5.038], [8.112, 7.9, 5.704], [5.745, 7.101, 8.462], [7.882, 7.853, 7.325], [10.353, 6.924, 7.573], [0.502, 2.959, 9.804], [5.279, 1.382, 14.127], [0.104, 7.425, 9.095], [9.689, 10.191, 10.286], [7.695, 6.349, 11.324], [0.296, 5.969, 9.863], [7.291, 6.694, 8.314], [4.309, 4.074, 6.61], [0.666, 0.332, 10.446], [8.08, 9.223, 12.723], [3.362, 9.729, 8.12], [4.557, 2.524, 6.923], [8.149, 4.062, 5.313], [8.451, 0.153, 7.186], [8.473, 1.536, 8.055], [9.669, 8.657, 9.686], [3.794, 0.126, 9.371], [7.405, 5.312, 7.466], [1.512, 8.239, 9.079], [3.285, 7.091, 7.686], [7.002, 2.208, 8.124], [9.685, 7.836, 5.27], [1.201, 2.43, 13.294], [9.886, 4.993, 13.218], [8.025, 6.477, 9.726], [6.223, 6.05, 13.986], [8.994, 4.944, 14.567], [1.443, 1.755, 10.379], [6.811, 1.299, 13.628], [8.894, 0.881, 9.496], [4.974, 6.642, 16.491], [4.376, 4.826, 8.045], [5.262, 6.298, 12.757], [6.194, 5.726, 11.474], [3.762, 5.668, 12.944], [1.073, 4.483, 9.416], [0.984, 4.418, 7.801], [2.808, 1.391, 9.582], [2.838, 0.239, 14.139], [9.368, 2.627, 7.295], [3.154, 10.599, 16.751], [7.318, 6.586, 5.14], [1.026, 5.926, 5.544], [5.529, 4.662, 5.685], [1.518, 10.03, 17.727], [4.066, 6.675, 19.988], [6.553, 1.429, 21.747], [4.066, 10.174, 19.99], [6.463, 3.166, 17.597], [6.595, 6.675, 19.79], [1.348, 6.671, 19.812], [5.329, 4.843, 18.188], [6.552, 4.926, 21.745], [3.753, 1.421, 21.808], [5.468, 1.423, 18.163], [8.993, 8.423, 21.811], [1.307, 4.922, 21.768], [6.553, 8.431, 21.74], [9.322, 3.168, 19.996], [8.031, 1.249, 14.766], [6.736, 10.357, 17.628], [3.686, 1.63, 15.287], [7.846, 7.478, 16.484], [10.508, 4.953, 18.154], [7.914, 1.779, 17.476], [6.595, 10.182, 19.786], [2.604, 6.672, 21.391], [10.186, 3.231, 16.297], [4.251, 8.651, 16.435], [1.355, 6.594, 17.585], [10.44, 1.42, 20.291], [9.587, 8.413, 15.94], [7.846, 10.173, 21.375], [5.705, 9.965, 16.025], [1.349, 10.173, 19.81], [2.635, 8.242, 17.646], [2.559, 4.996, 18.09], [2.604, 3.17, 21.391], [0.872, 8.451, 14.488], [10.437, 4.92, 20.293], [5.686, 8.494, 18.158], [7.845, 6.673, 21.378], [2.604, 10.172, 21.392], [9.322, 10.171, 19.994], [10.653, 8.428, 18.016], [2.815, 2.904, 16.73], [6.597, 3.171, 19.788], [1.192, 3.287, 17.734], [2.391, 7.884, 11.991], [0.331, 1.12, 13.775], [7.845, 3.169, 21.377], [3.753, 8.422, 21.807], [5.184, 4.924, 20.272], [9.358, 1.302, 16.187], [6.591, 6.558, 17.637], [1.35, 3.166, 19.809], [4.068, 3.173, 19.992], [2.252, 7.008, 13.9], [3.875, 4.831, 16.594], [3.712, 8.235, 14.631], [5.183, 8.426, 20.269], [5.185, 1.424, 20.271], [5.218, 3.345, 16.028], [1.309, 8.424, 21.768], [8.991, 4.919, 21.809], [0.407, 10.326, 16.0], [10.438, 8.422, 20.293], [10.294, 6.505, 16.245], [0.424, 1.375, 18.111], [2.4, 2.915, 14.239], [1.309, 1.424, 21.768], [8.995, 1.419, 21.81], [7.741, 7.86, 11.919], [9.323, 6.672, 19.999], [3.752, 4.924, 21.806], [8.596, 9.966, 16.918], [9.379, 4.916, 16.336], [7.223, 7.359, 14.693], [9.082, 2.025, 12.731], [7.19, 4.337, 13.6], [4.577, 9.772, 13.545], [2.402, 6.015, 15.766], [7.28, 2.523, 12.736], [1.848, 6.227, 11.115], [3.243, 4.082, 11.819], [1.942, 2.185, 11.861], [8.626, 8.729, 14.17], [6.83, 10.244, 12.962], [1.228, 10.175, 14.365], [7.772, 4.803, 17.18]]}, "run_times": ["melt and quench of 2 cells with the learned potential PET-MAD, 64 runs (158 atoms): 1,994 to 8,509 s each on 4 vCPUs (AMD EPYC, Intel Xeon).", "r²SCAN relaxation, 126 runs (158 atoms): 89 to 1,089 s each on 16 vCPUs (AMD EPYC, Intel Xeon).", "HSE06 single point, 4 runs (158 atoms): 384 to 628 s each on 16 vCPUs (AMD EPYC, Intel Xeon)."]}